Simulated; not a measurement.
{"formula": "ZnGaAsS", "space_group": "R3m", "property": "Raman spectrum", "method": {"name": "harmonic modes at Γ, from force constants, Born charges and Raman tensors by perturbation theory in r²SCAN, with Placzek's formula for a powder's areas at 532 nm and 300 K, off resonance", "program": "The DFT code, with our own scripts for the modes, their symmetries and their areas", "known_error": "In our tests on 40 insulators, half of 110 measured Raman lines were met within 1.4%, and nine in ten within 7%; the line of largest area was the one that is measured strongest in 8 of 10 crystals (whose spectra we took from memory), and no efficiency was set against a measured one."}, "notes": ["Strongest means of largest area. Widths aren't calculated, and a narrow line may stand taller.", "Only a few kinds of bond are examined in naming a mode's motion, so it may also stretch others.", "Stability away from Γ wasn't calculated.", "The remaining notes are on the crystal's structure and ground state.", "The gap in r²SCAN is typically 20 to 30% too narrow, by our tests."], "caution": "Some of these results are doubtful; see the notes after them.", "structure": {"cell": {"a": 3.922, "c": 19.163}, "sites": [["Zn", "3a", 0, 0, 0], ["Ga", "3a", 0, 0, 0.4974], ["As", "3a", 0, 0, 0.8732], ["S", "3a", 0, 0, 0.3748]], "relaxed_in": "r²SCAN", "starting_structure": "a calculated one, made by putting other elements into a structure from the Materials Project or the Crystallography Open Database and relaxing it with the learned potential PET-OMat"}, "values": {"lines_allowed_by_symmetry": 6, "strongest_line_cm-1": 202, "strongest_line_percent_of_area": 33, "strongest_line_efficiency_1e-9_per_cm_per_sr": 530, "total_efficiency_1e-9_per_cm_per_sr": 1600, "lines": [{"frequency_cm-1": 68, "symmetry": "E", "area_percent_of_strongest": 7, "kinetic_energy_and_motion": "Zn 47%, Ga 20%, As 20%"}, {"frequency_cm-1": 202, "symmetry": "A1", "area_percent_of_strongest": 100, "kinetic_energy_and_motion": "Zn 56%, Ga 37%"}, {"frequency_cm-1": 241, "symmetry": "E", "area_percent_of_strongest": 41, "kinetic_energy_and_motion": "S 74%, Zn 26%; stretches Zn–S"}, {"frequency_cm-1": 246, "symmetry": "A1", "area_percent_of_strongest": 45, "kinetic_energy_and_motion": "As 67%, Zn 17%, Ga 16%"}, {"frequency_cm-1": 282, "symmetry": "E", "area_percent_of_strongest": 100, "kinetic_energy_and_motion": "Ga 51%, As 49%"}, {"frequency_cm-1": 308, "symmetry": "A1", "area_percent_of_strongest": 8, "kinetic_energy_and_motion": "S 79%, Ga 19%; stretches Ga–S"}], "optical_modes_by_where_symmetry_allows_them": {"Raman and infrared": "3A1 + 3E"}, "mean_electronic_permittivity": 7.95}, "ground_state": {"method": "r²SCAN", "program": "dft", "energy_above_hull_meV_per_atom": 40, "magnetic_order": "none"}, "notes_on_the_results": {"notes": ["The line at 282 cm⁻¹ is 100% as strong as the strongest, so a small error could make them change places.", "In the vibration at 202 cm⁻¹, with the largest move of an atom taken as 0.1 Å, the first-order changes of length include +0.03 Å for Ga–S (2.35 Å long), +0.05 Å for Zn–S (2.40 Å long), −0.03 Å for Ga–As (2.41 Å long) and −0.09 Å for Zn–As (2.43 Å long).", "With a least direct gap of only 1.49 eV in r²SCAN, the Raman strengths are rough, and in our test a gap of 1.2 eV gave ZnO the wrong strongest line. They grow fast as a gap narrows, so any error in the gap shows in them, and a laser of 2.33 eV that is near the real gap, or above it, gives other strengths, by resonance.", "Polar modes are given at their transverse frequencies, with only the Raman area that is scattered within about 15 cm⁻¹ of those. Their longitudinal and oblique waves scatter at other frequencies, up to 350 cm⁻¹, and are left out of the lines, the total and the shares."]}, "run_times": {"this_property": ["r²SCAN DFPT Γ-point phonons, permittivity and Born charges with their ground state (4 atoms, 256 k-points, 864-point k-mesh for the density and further k-points of its own for the field's response): 91 s on 4 vCPUs (AMD EPYC).", "r²SCAN DFPT Raman tensors and χ⁽²⁾ with their ground state (4 atoms, 6×6×6 k-mesh, 12×12×12 k-mesh for the density and further k-points of its own for the field's response): 3.4 min on 16 vCPUs (AMD EPYC).", "Together these used 61 vCPU-minutes."]}}